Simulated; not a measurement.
{"fragment": "HCHO", "formula": "CH2O", "face": "hexagonal MoSi₂(10-11)", "about": "Part of a network of reactions for the thermal atomic layer deposition of MoSi2 on itself. The slab was cut from the crystal at rev-vdW-DF2's lattice (a = 4.612, c = 6.600 Å), and is 6.8 Å thick, with its lowest 45% of atoms held and Si outermost. In rev-vdW-DF2 it had the lowest surface energy, by only 0.7%, of 24 endings of 6 low-index faces that aren't polar, each in its smallest cell, at chemical potentials midway between those of the film's equilibria with its two neighbouring solids. In rev-vdW-DF2's tests of this slab with Cl, CO and an adatom, a finer k-mesh than the energies' moved an energy of adsorption by up to 0.02 eV (1.5%), a wider cell (where the site was the same) by 0.02 eV (1.3%), and more held layers by 0.03 eV (2.0%), where the percentages are of those energies' mean size. The solid MoSi2 of a cycle's reactions is the usual form, against which this one's static energy is +0.028 eV an atom in rev-vdW-DF2. The film is taken to be this form of the crystal, though it may grow in another, or be amorphous.", "method": "Plane-wave PAW DFT. rev-vdW-DF2 made the structures and vibrations, from starts that learned potentials proposed, and r²SCAN+rVV10, optB88-vdW and RPBE are single points on those structures. optB88-vdW is close kin to rev-vdW-DF2, so their agreement shows little, and RPBE has no dispersion, so it binds large fragments too weakly. A star marks what is adsorbed. Each fragment is alone in its cell on a clean face, where a film that grows is crowded and rough. Energies are electronic, with no zero-point energy unless they say so. The slab is Mo18Si42, with its lowest 27 atoms held, in a cell of 1.07 nm² by 22.5 Å, with a dipole correction. Its k-mesh is 2×2 shifted for structures and 3×3 for energies, which are extrapolated from a Gaussian smearing of 0.2 eV. Each energy had a search for lower electronic states. rev-vdW-DF2's also tested for a magnet, and the other methods have spin only where it found one. Free molecules and solids were relaxed in rev-vdW-DF2 too, in cells and meshes of their own, and each method has one cutoff for them and the slab. Atoms count as bonded within 1.22 times the sum of their covalent radii plus 0.1 Å, and hollows of different stacking aren't told apart. Wavenumbers are with the slab held still, so by the reduced mass the stretch of a bond to one of its atoms is too low, by up to about half where that atom is much the lighter.", "search": "The learned potential PET-MAD relaxed 40 starts, which were made by docking it at random sites. It then tried 16 changes to the lowest. Another learned potential relaxed 96 more starts. DFT relaxed 5 of the proposed structures.", "known_errors": ["Against 9 binding energies of H, O and small molecules on Ru, Rh and Ir, derived from measurements, the mean absolute error was 0.33 eV (29% of the mean size) in rev-vdW-DF2, 0.49 (43%) in r²SCAN+rVV10, 0.33 (29%) in optB88-vdW and 0.29 (25%) in RPBE. In rev-vdW-DF2, all of them were too strong. RPBE's error is mostly that of NH₃ and two alkanes, which it binds too weakly or not at all. In rev-vdW-DF2, 7 differences between them of over 0.2 eV (0.61 on average) were 25% off, and 100% had the right sign. So rev-vdW-DF2 missed our pass mark (0.2 eV and 25%, with differences under 50% off and 85% right in sign). Trends between faces are barely tested. No measured case had a halogen, a precursor or a large ligand, or was on Mo or a compound.", "A random 75 early fragments were searched again, about three times as hard and from another seed. In rev-vdW-DF2 that found a state over 0.1 eV lower (3% of a mean formation energy) in 6 of them, by at most 0.8 eV. The larger ones among them had had about 50 to 65 starts on PET-MAD, where later ones have 112."], "adsorption_energy_eV": {"reaction": "HCHO(g) → HCHO*", "rev-vdW-DF2": -1.91, "r²SCAN+rVV10": -2.2, "optB88-vdW": -1.9, "RPBE": -1.35, "range": "0.85 eV, 46% of their mean size (0.30 eV without RPBE)", "signs": "agree"}, "formation_energy_eV": {"reaction": "CH4(g) + H2O(g) → HCHO* + 2 H2(g)", "rev-vdW-DF2": 0.43, "r²SCAN+rVV10": 0.41, "optB88-vdW": 0.37, "RPBE": 1.02, "range": "0.65 eV, 117% of their mean size (0.06 eV without RPBE)", "signs": "agree"}, "desorption": {"about": "Whole, by detailed balance with an ideal gas, assuming that every collision sticks with no barrier, on 15 sites a nm². It may react sooner. The adsorbate's atoms vibrate harmonically on a rigid slab, with imaginary modes and those under 50 cm⁻¹ raised to that, which understates the entropy of what is loosely bound.", "°C": [200, 300, 400], "rev-vdW-DF2_zero_point_change_on_adsorbing_eV": 0.11, "free_energy_of_adsorption_at_10_Pa_eV": {"rev-vdW-DF2": [-0.59, -0.33, -0.07], "r²SCAN+rVV10": [-0.88, -0.62, -0.37], "optB88-vdW": [-0.58, -0.32, -0.06], "RPBE": [-0.03, 0.23, 0.49]}, "log10_rate_constant_per_s": {"rev-vdW-DF2": [-2.1, 1.2, 3.6], "r²SCAN+rVV10": [-5.2, -1.4, 1.3], "optB88-vdW": [-2.0, 1.3, 3.6], "RPBE": [3.9, 6.2, 7.8], "range": [9.1, 7.6, 6.5], "range_without_RPBE": [3.2, 2.7, 2.3]}}, "in_rev-vdW-DF2": {"bonded": "C to 1 Si; O to 1 Si", "bonds_to_the_slab_Å": {"C1–Si(s)": [1.96], "O4–Si(s)": [1.66]}, "own_bonds_Å": {"C1–H2": 1.1, "C1–H3": 1.1, "C1–O4": 1.44}, "bader_charge_e": -1.36, "bader_charges_e": {"C1": -0.14, "H2": 0.04, "H3": 0.04, "O4": -1.3}, "work_function_eV": {"clean": 5.07, "with_it": 4.83}, "largest_move_of_a_slab_atom_Å": 0.27, "wavenumbers_cm-1": "115 125 261 507 601 701 942 1166 1203 1406 2925 2983", "poses_and_their_eV_above_it_on_the_structures_mesh": [["C to 1 Si; O to 1 Si", 0.0], ["C to 1 Si; O to 1 Si", 0.05], ["C to 1 Si; O to 1 Mo and 1 Si", 0.08], ["C to 1 Si; O to 1 Si", 0.09], ["C to 1 Si; O to 2 Si", 0.27]], "structure_Å": "C1 0.00 0.00 1.67; H2 -0.36 -0.87 2.24; H3 0.76 0.53 2.27; O4 -1.12 0.88 1.44; Si(s) 0.76 -0.60 -0.03; Si(s) -1.36 1.38 -0.12"}, "run_times": ["a search for a fragment's poses with the learned potential PET-MAD (64 atoms): 243 s on 16 vCPUs (Intel Xeon).", "relaxations with a learned potential, and not DFT (64 atoms): 13 s on one shared H100.", "rev-vdW-DF2 relaxation of a slab, 6 runs (60 to 64 atoms): 35 to 183 s each on 16 vCPUs (AMD EPYC, Intel Xeon).", "rev-vdW-DF2 single point on a slab, with a search for lower electronic states, 3 runs (60 to 64 atoms): 17 to 353 s each on 16 vCPUs (AMD EPYC, Intel Xeon).", "r²SCAN+rVV10 single point on a slab, with a search for lower electronic states, 2 runs (60 to 64 atoms): 61 to 114 s each on 16 vCPUs (AMD EPYC, Intel Xeon).", "optB88-vdW single point on a slab, with a search for lower electronic states, 2 runs (60 to 64 atoms): 31 to 101 s each on 16 vCPUs (AMD EPYC, Intel Xeon).", "RPBE single point on a slab, with a search for lower electronic states, 2 runs (60 to 64 atoms): 34 to 35 s each on 16 vCPUs (Intel Xeon).", "rev-vdW-DF2 force constants of an adsorbate by finite differences in the DFT code (64 atoms): 201 s on 16 vCPUs (AMD EPYC)."]}